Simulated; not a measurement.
{"formula": "Na2Ag3Cl8", "space_group": "C2/m", "property": "orbital make-up of the electronic states", "method": {"name": "r²SCAN+rVV10, with Löwdin's projections of the states", "program": "our DFT code", "known_error": "In our tests on 61 crystals, our DFT code and VASP agreed within 0.05 eV on a centre and 1 point on a share nine times in ten, but another choice of orbitals often changes a share by 10 to 60% of itself, and typically moves a centre by 0.1 eV, or by 0.3 for an early metal's d and 0.7 for a metal's p."}, "notes": ["Our DFT code projects the states on free atoms' orbitals, made orthogonal by Löwdin's method, and our own script averages over energy, so counts and shares are approximate.", "A shell's centre is the mean energy of the middle 80% of its filled states, over all its element's atoms, and its marks are the means around their 10% and 90% points. Its count includes its share of the bonds, so a formally empty shell has one too.", "Energies are from the Fermi level, and states are counted down to −12 eV, or −17 for Cl 3p. A shell may have gaps between its marks, so its centre is a mean and needn't be a level. Weight in a distant band can pull a mark far out, and the centre too.", "Densities of states are of both spins, and are converged to about 5%, except beside narrow peaks and in dips. Those at the Fermi level are averaged over about 0.1 eV, so beside a steep edge they take in its tail.", "The rest of the states lies in shells that aren't named, such as most elements' outer s, or in no orbital, as between the atoms. Most metals' empty p shells aren't projected on, so their neighbours' counts and shares take in part of that weight.", "The remaining notes are on the crystal's structure and ground state.", "Without a U, r²SCAN+rVV10 can turn an insulating oxide or halide with moments into a metal.", "r²SCAN+rVV10 can give a metal moments that are too large, or that the real one lacks, and can choose the wrong order."], "caution": "The crystal's structure or ground state is in some doubt; see the notes after the results.", "structure": {"cell": {"a": 13.396, "b": 7.166, "c": 6.941, "beta": 104.85}, "sites": [["Na", "4i", 0.2623, 0, 0.8308], ["Ag", "2a", 0, 0, 0], ["Ag", "4h", 0, 0.2527, 0.5], ["Cl", "4i", 0.1182, 0, 0.4425], ["Cl", "4i", 0.3782, 0, 0.5434], ["Cl", "8j", 0.1124, 0.2368, 0.9245]], "relaxed_in": "r²SCAN+rVV10", "starting_structure": "a calculated one from the Alexandria database"}, "values": {"filled_shells": {"Ag 4d": {"electrons_per_atom": 9.5, "centre_eV": -3.51, "lower_mark_eV": -5.0, "upper_mark_eV": -1.4}, "Cl 3p": {"electrons_per_atom": 5.5, "centre_eV": -2.59, "lower_mark_eV": -4.7, "upper_mark_eV": -1.1}}, "states_at_the_fermi_level_per_eV_per_atom": 0.47, "mean_states_per_eV_per_atom_in_ranges_from_the_fermi_level": {"−1.5 to 0 eV": 0.65, "−0.3 to 0 eV": 0.27, "0 to 0.3 eV": 0.41, "0 to 1.5 eV": 0.15}, "shares_at_the_fermi_level_percent": {"Cl 3p": 64, "Ag 4d": 34, "the rest": 2}, "states_at_the_fermi_level_per_eV_per_atom_of_its_element": {"Ag 4d": 0.69, "Cl 3p": 0.49}}, "ground_state": {"method": "r²SCAN+rVV10", "program": "our DFT code", "energy_above_hull_meV_per_atom": 39, "magnetic_order": "antiferromagnetic", "kind_of_order_is_decided_in_this_method": false}, "notes_on_the_results": {"notes": ["Within 1.5 eV of the Fermi level the density of states, per eV and atom and averaged over about 0.1 eV, is highest (1.68) at the lower end of that range. Within 1.5 eV of the Fermi level it is lowest (0.000) at the upper end of that range.", "The remaining notes are on the crystal's structure and ground state.", "The magnetic order is undecided, since the lowest states are too close to rank with confidence."]}, "run_times": {"this_property": ["Our DFT code, r²SCAN+rVV10 single point with density of states (26 atoms, 90 k-points, 450-point k-mesh for the density of states, spin-polarised): 4.6 min on 16 vCPUs (Intel Xeon)."]}}